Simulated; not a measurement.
{"formula": "K2Ir3O9", "space_group": "I23", "property": "relaxed structure and formation energy", "method": {"name": "r²SCAN", "program": "Our DFT code, and our DFT code for spin–orbit coupling, in r²SCAN's locally collinear form", "known_error": "On oxides and halides in our tests, it missed measured formation enthalpies by 0.07 eV per atom and volumes by 1% on average. Its competing phases and elements may have used any of our builds. Put on one zero, their energies agreed within 0.13 meV per atom in nine of ten, but about one magnetic run in fifty ended in another state."}, "notes": ["A learned potential took the relaxation's first steps, and DFT finished it. No distortion of lower symmetry was looked for, except any that an order of spins or orbitals brings, so the crystal may be unstable against one.", "The values with spin–orbit coupling rest on a further run, with no atom moved and the spins started along c. All the others leave it out. In our tests on six compounds, our DFT code and VASP differed by 0.01 eV per atom on average in the coupling's effect on the formation energy.", "The hull is built from a list of measured and predicted phases of these elements, in the same method. Most of those were relaxed by a learned potential and then loosely by DFT, which in a few left the potential's cell as it was.", "In our tests the cohesive energies of 22 transition metals missed by 0.4 eV per atom on average, and a compound carries its elements' errors in proportion.", "The states at the Fermi level are averaged over about 0.1 eV.", "A label such as O1 counts that element's sites, in the structure's order.", "The formation energy is relative to bcc K, fcc Ir and O₂ molecules.", "Our list of phases has no other structure of this formula, so none was compared.", "Without a U, r²SCAN can turn an insulating oxide or halide with moments into a metal.", "The magnetic orders were compared without spin–orbit coupling, which is strong on Ir, and can change which is lowest.", "r²SCAN can give a metal moments that are too large, or that the real one lacks, and can choose the wrong order."], "values": {"formation_energy_eV_per_atom": -1.105, "energy_above_hull_meV_per_atom": 0, "cohesive_energy_eV_per_atom": 4.58, "band_gap_eV": 0.0, "states_at_fermi_level_per_eV_per_atom": 0.23, "unenhanced_sommerfeld_coefficient_mJ_per_K2_per_mol_of_atoms": 0.54, "density_g_per_cm3": 6.41, "volume_Å3_per_atom": 14.79, "magnetic_order": "antiferromagnetic", "kind_of_order_is_decided_in_this_method": true, "net_moment_μB_per_formula_unit": 0.0, "formation_energy_with_spin_orbit_eV_per_atom": -1.127, "band_gap_with_spin_orbit_eV": 0.0, "states_at_fermi_level_with_spin_orbit_per_eV_per_atom": 0.31, "dimensions_of_bonding": 3, "is_polar": false, "nearest_neighbours_Å": {"Ir–O": 1.91, "K–O": 2.64}, "neighbours": {"K": "9 O (3 at 2.64, 3 at 2.91 and 3 at 3.04 Å)", "Ir": "6 O (2 at 1.91, 2 at 1.92 and 2 at 1.97 Å) [IrO₆ octahedron, angles 81 to 96°]", "O1": "2 Ir at 1.97 Å (99° apart) and 2 K at 2.91 Å", "O2": "2 Ir at 1.91 and 1.92 Å (134° apart) and 2 K at 2.64 and 3.04 Å"}, "shortest_distances_of_other_pairs_Å": {"Ir–Ir": 3.0, "K–Ir": 3.48}, "lowest_mixture_of_other_formulas": [{"formula": "KIrO3", "space_group": "Pn-3", "share_of_atoms": 0.714, "formation_energy_eV_per_atom": -1.227, "structure_is_from": "the Materials Project"}, {"formula": "IrO2", "space_group": "P4_2/mnm", "share_of_atoms": 0.214, "formation_energy_eV_per_atom": -0.949, "structure_is_from": "the Materials Project"}, {"formula": "O2", "space_group": "C2/m", "share_of_atoms": 0.071, "formation_energy_eV_per_atom": -0.028, "structure_is_from": "the Materials Project"}], "energy_above_that_mixture_meV_per_atom": -23}, "structure": {"cell": {"a": 9.391}, "sites": [["K", "8c", 0.1716, 0.1716, 0.1716], ["Ir", "12e", 0.3403, 0.5, 0], ["O", "12d", 0.3642, 0, 0], ["O", "24f", 0.0072, 0.3483, 0.7032]], "relaxed_in": "r²SCAN", "before_relaxation": {"source": "a guess, made by putting other elements into another crystal's structure, and relaxing or resizing it with learned potentials", "space_group": "I23", "cell": {"a": 9.432}, "sites": [["K", "8c", 0.1754, 0.1754, 0.1754], ["Ir", "12e", 0.3405, 0.5, 0], ["O", "12d", 0.3666, 0, 0], ["O", "24f", 0.0083, 0.3487, 0.7034]]}}, "notes_on_the_results": {"notes": ["Through its 6 O, Ir shares an edge with 1 Ir, and corners with 4 Ir (Ir–O–Ir 134°). That count leaves out K.", "The relaxed crystal is itself among the listed phases, one built by analogy with a form of Ba₂Ir₃O₉.", "The run with the coupling was started afresh, and also from larger moments. The starts ended within 0.1 meV per atom of each other, and the first is given.", "With spin–orbit coupling, Ir's spin density can point many ways within each atom, and r²SCAN has no unique form for that. The run with it takes the locally collinear form, which follows the spin's direction at each point. The gap and Ir's spin can depend strongly on that choice, and on the code. The projected form, which is our DFT code's default and takes only the spin along one axis, tends to give narrower gaps, and the multicollinear form wider ones. None is known to be the most accurate. We haven't tested this form's energies or densities of states against another code."]}, "run_times": {"relaxation_and_ground_state": ["The learned potential PET-MAD, first guess at the structure, which DFT may not use (28 atoms): 12 s on 4 vCPUs (Intel Xeon).", "Our DFT code, r²SCAN single point, 4 runs (28 atoms): from 28 s (3×3×3 k-mesh, spin-polarised) to 64 s (4×4×4 k-mesh, spin-polarised, light settings) on 4 vCPUs (Intel Xeon), summing to 2.7 min.", "Our DFT code, r²SCAN single point, 11 runs: from 12 s (28 atoms, 6×6×6 k-mesh) to 64 s (56 atoms, 32 k-points, spin-polarised, light settings) on 16 vCPUs (Intel Xeon), summing to 6.5 min.", "Our DFT code, r²SCAN relaxation, 3 runs: from 14 s (28 atoms, 5×5×5 k-mesh, 4 steps) to 60 s (56 atoms, 54 k-points, spin-polarised, 4 steps) on 16 vCPUs (Intel Xeon), summing to 93 s.", "Our DFT code, r²SCAN single point with band energies (56 atoms, 108 k-points, bands at 32 k-points, spin-polarised): 2.4 min on 16 vCPUs (Intel Xeon).", "Our DFT code, r²SCAN single point (56 atoms, 3×3×3 k-mesh, with the density of states on a finer mesh, spin-polarised): 2.4 min on 16 vCPUs (Intel Xeon).", "Our DFT code, r²SCAN+SOC single point, 2 runs (56 atoms, 3×3×3 k-mesh, with the density of states on a finer mesh): 26 to 52 min each on 16 vCPUs (Intel Xeon).", "Together these used 24 vCPU-hours."]}}